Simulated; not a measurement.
{"material": "amorphous B₃₇H₃₂C₃₁ at 2.208 g/cm³", "nominal_atomic_percent": {"B": 37.0, "C": 31.0, "H": 32.0}, "how_its_cells_were_made": "Learned potentials (NEPs) cooled 6 melts of about 129 atoms (starting temperature 3400 to 3600 K) at 7.4 to 31 K/ps, at the stated density. Of several coolings of each, the amorphous one of lowest energy was annealed by the learned potential PET-MAD. The amorphous ones were 6 from NEP89. VASP, in r²SCAN+rVV10 without spin, then relaxed each glass's atoms at 0 K. Springs hindered gas molecules from forming while it was hot. The density is an input. So fast a quench leaves far more dangling bonds than a real film has, and the composition may really crystallise or unmix.", "cell": "Number 5 of 6. One cell's values scatter about the glass's.", "atoms_in_the_cell": {"B": 48, "C": 40, "H": 42}, "structure": {"method": "A learned potential's quench, last relaxed in r²SCAN+rVV10 by our DFT code.", "cubic_cell_side_angstrom": 9.218, "positions_angstrom": {"B": [[7.95, 6.15, 5.84], [7.42, 6.6, 7.51], [3.23, 5.79, 6.66], [3.71, 4.36, 0.21], [1.5, 7.81, 5.97], [0.14, 6.11, 1.79], [6.62, 2.84, 0.92], [6.48, 8.19, 5.58], [1.96, 0.88, 8.45], [3.39, 9.19, 8.77], [2.27, 1.94, 7.14], [3.83, 8.22, 7.16], [5.96, 8.78, 1.48], [4.33, 0.24, 6.04], [5.79, 6.72, 6.82], [4.43, 3.36, 5.99], [8.83, 3.5, 1.14], [7.68, 4.82, 8.89], [4.23, 7.44, 3.09], [1.17, 5.0, 5.76], [7.91, 1.72, 6.82], [7.4, 1.62, 2.11], [7.56, 8.33, 0.9], [8.31, 0.19, 8.91], [2.2, 7.87, 1.94], [6.68, 8.1, 7.26], [7.48, 8.73, 2.58], [2.45, 0.66, 0.94], [0.55, 1.08, 0.3], [3.97, 1.82, 6.63], [0.35, 2.79, 4.79], [1.98, 3.51, 6.5], [8.43, 0.5, 1.35], [2.67, 2.26, 1.55], [9.15, 0.78, 5.96], [5.78, 1.36, 1.43], [0.81, 7.47, 8.87], [1.46, 4.67, 1.56], [8.19, 7.83, 6.42], [2.36, 6.92, 0.45], [2.77, 0.95, 5.73], [6.09, 4.0, 6.29], [4.38, 2.16, 1.44], [3.55, 1.81, 8.35], [2.22, 8.49, 4.46], [4.68, 4.05, 7.46], [4.67, 0.49, 7.72], [7.6, 4.31, 7.29]], "C": [[8.99, 4.98, 0.71], [1.81, 6.29, 6.28], [2.55, 5.32, 0.57], [1.75, 3.29, 2.36], [5.09, 4.78, 8.74], [4.64, 5.48, 4.56], [7.69, 3.13, 2.08], [5.64, 0.21, 5.19], [0.3, 8.64, 6.68], [3.34, 8.36, 0.91], [2.94, 8.63, 5.98], [4.25, 6.74, 7.37], [6.2, 0.18, 7.85], [1.97, 0.83, 4.35], [5.76, 3.54, 3.62], [6.67, 5.51, 6.44], [8.11, 3.23, 4.98], [6.28, 0.58, 2.76], [0.27, 8.73, 8.16], [5.23, 0.56, 3.81], [6.82, 4.21, 2.76], [0.55, 1.28, 4.57], [7.61, 7.44, 4.94], [7.52, 3.13, 6.36], [5.22, 4.17, 4.85], [2.7, 7.49, 3.32], [1.46, 3.84, 4.85], [3.6, 2.84, 0.36], [2.41, 3.73, 3.69], [8.03, 7.59, 3.56], [5.16, 6.49, 3.85], [6.16, 5.05, 1.68], [8.71, 6.5, 3.12], [0.33, 2.61, 0.08], [7.27, 1.1, 8.1], [6.29, 4.34, 0.34], [5.01, 6.19, 8.44], [3.34, 4.28, 6.75], [0.95, 7.3, 1.19], [4.63, 7.96, 1.65]], "H": [[2.96, 4.66, 3.49], [6.08, 2.55, 3.88], [0.95, 4.23, 6.96], [7.85, 0.91, 5.8], [0.3, 6.56, 8.33], [2.09, 7.25, 8.47], [9.08, 0.9, 3.8], [8.93, 5.44, 5.71], [4.89, 3.39, 2.94], [7.64, 6.27, 8.69], [3.6, 5.62, 4.86], [0.43, 5.08, 9.07], [1.25, 3.11, 9.02], [0.01, 1.73, 6.88], [7.43, 4.89, 3.34], [5.79, 0.48, 0.5], [3.18, 3.01, 3.97], [5.1, 5.15, 1.92], [0.84, 2.75, 2.65], [4.44, 9.1, 3.48], [6.16, 1.1, 5.56], [6.89, 2.01, 8.64], [6.19, 6.41, 3.55], [6.58, 6.05, 1.65], [2.3, 6.52, 3.64], [7.57, 2.54, 4.35], [1.07, 7.93, 4.74], [3.64, 2.02, 2.47], [8.95, 2.73, 8.4], [4.67, 1.49, 3.87], [2.39, 1.26, 3.46], [5.54, 6.86, 9.09], [1.41, 6.19, 7.29], [0.61, 8.27, 1.61], [7.99, 4.22, 4.61], [4.78, 6.95, 1.26], [0.48, 0.71, 1.66], [8.95, 5.79, 3.91], [7.85, 7.2, 0.81], [2.39, 8.94, 7.98], [1.16, 5.47, 2.48], [2.15, 5.03, 8.79]]}}, "density": {"method": "It's an input.", "g_per_cm3": 2.21}, "pressure": {"method": "The static pressure at that density, in r²SCAN+rVV10 by our DFT code.", "known_error": "It was within 1.5 GPa of VASP's in 19 films. It depends on the quench, and isn't a prediction of a deposited film's stress.", "caution": "Some of these results are doubtful; see the notes after them.", "gpa": 14.5, "notes_on_the_results": {"caution": ["At this density the quenched network is strongly compressed, so the values below aren't those of a film that is free of stress."]}}, "thermal_conductivity": {"method": "Calculated by the harmonic theory of Allen and Feldman, in r²SCAN+rVV10 without spin, by our plane-wave PAW DFT code. That relaxed the cell's atoms again at its volume, to 0.003 eV/Å, and found its force constants by perturbation theory, at 500 eV and the k-point (¼, ¼, ¼). They were interpolated to 4×4×4 wavevectors, with the long-ranged forces of the Born charges. A mode's diffusivity sums its couplings to the others by the heat flux, and we gave that sum's delta function a Gaussian's standard deviation of 2.3 meV, which is four spacings of the lower half of the modes. The modes have Bose–Einstein statistics, and the structure is frozen at every temperature. Anharmonicity, the long free paths of sound waves, any electrons' heat and a film's interfaces are left out.", "known_error": "It failed its check, and can read far too low. For 17 films of silicon nitride, silicon and carbon at room temperature, it gave a median 0.7 of the measured value, and 0.4 to 1.0 for eight in ten. It told them apart no better than one constant does. Hydrogenated silicon came out at a third of the measured value, and a bulk diamond-like carbon at under a tenth. Three carbon films read 0.8 to 1.5 at room temperature, and 0.4 to 0.9 at 100 K.", "cautions": ["Some of these results are doubtful; see the notes after them."], "at_300_k_w_per_m_k": 1.46, "along_x_y_and_z_at_300_k_w_per_m_k": [1.38, 1.64, 1.36], "by_temperature_w_per_m_k": {"100 K": 0.435, "150 K": 0.753, "200 K": 1.04, "250 K": 1.27, "300 K": 1.46, "400 K": 1.73, "500 K": 1.9, "600 K": 2.02}, "notes_on_the_results": {"cautions": ["In this cell, halving or doubling the Gaussian changes the value at 100 K by 28%."]}}, "dielectric_response": {"method": "Perturbation theory in r²SCAN+rVV10 by our DFT code, on a shifted 2×2×2 mesh, with the ions' part from the harmonic modes at Γ. One soft mode can dominate that part in a cell.", "known_error": "These weren't checked against measurements, and defect levels in a quenched cell's gap can inflate them. In 16 cells the electronic constant was a median 7% above that of a method in VASP, and the static one 11%. In this cell, the program warned that the k-points may be too few for this response.", "electronic_dielectric_constant": 11.3, "static_dielectric_constant": 14.5, "mean_born_charges_e": {"B": 0.74, "C": -0.75, "H": -0.14}}, "run_times": ["r²SCAN+rVV10 relaxation, perturbation theory with a field and Allen–Feldman sums in our DFT code (130 atoms): 476 s on 16 vCPUs (AMD EPYC)."]}